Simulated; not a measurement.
{"material": "A free film of monoclinic (P2₁/c) ZrO2 with (111) faces, 3 layers of cations thick, with its lattice free, bare", "series": ["A free film of monoclinic (P2₁/c) ZrO2 with (111) faces, 3 layers of cations thick, bare. What changes is the strain.", "A free film of monoclinic (P2₁/c) ZrO2 with (111) faces, with its lattice free, bare. What changes is the thickness.", "A free film of a compound in the phase monoclinic (P2₁/c) with (111) faces, 3 layers of cations thick, with its lattice free, bare. What changes is the compound.", "A free film of ZrO2 with faces that come from the fluorite cube's {111}, 3 layers of cations thick, with its lattice free, bare. What changes is the phase and its face."], "method": "Plane-wave PAW DFT in VASP 6.6.1, with static nuclei and a 600 eV cutoff, on a neutral periodic film of Zr12O24 with 14 Å of vacuum and a dipole correction. It was cut from the crystal's r²SCAN+rVV10 structure (indexed on a cell of 5.130, 5.234 and 5.291 Å at 90.0°, 99.1° and 90.0°), with a face of 7.328 × 7.442 Å at 115.0°. Energies are on a 1×2 k-mesh that is shifted off Γ. Levels are on a 2×2 one with Γ, which can miss a band's edge, and so are HSE06's energies, as differences from r²SCAN+rVV10's. One-shot HSE06 is HSE06's energy and levels on r²SCAN+rVV10's orbitals, without self-consistency. There is no vibrational energy, substrate or electrode. It began as the film that was found at that lattice with the help of the learned potential PET-MAD, whose search is in its own record, and r²SCAN+rVV10 then relaxed its atoms and its face's cell, with steps from PET-MAD. Areas are those before that, and its bonds are compared with the crystal's with that strain undone. Every atom was free, with no symmetry. The other functionals' values are single points on that structure and on its crystal's. By our own marks, a film keeps its phase if at most a twentieth of its middle layers' bonds break, as few are new, and as vectors they lie within 0.42 Å of the crystal's on average. A bond that moves by over 1.2 Å counts as broken.", "known_errors": ["r²SCAN+rVV10's bare surface energies, as means over Wulff shapes, against 17 measured on oxides, nearly all by calorimetry on powders: 28% off on average (our mark is 25%), and 7 are too large in size; the changes between them are 79% off (mark 50%), and 37 of 49 go the right way. This missed our marks. The measurements disagree too: monoclinic ZrO2 has 3.45 J/m² by its heat of solution (Radha et al., 2009), and 1.93 by that of adsorbing water (Drazin and Castro, 2015).", "r²SCAN+rVV10's shifts of the outer atoms, against 18 from diffraction on TiO2, Al2O3, MgO and ZnO: 64% off on average (our mark is 40%), and 12 are too large in size; 16 of 18 have the right sign. This missed our marks.", "The crystals' ionisation energies in HSE06, one-shot or self-consistent, against 9 from photoemission on oxides and GaN: 7% off on average (our mark is 10%), and 3 are too large in size; the changes between them are 71% off (mark 50%), and 24 of 27 go the right way. This missed our marks.", "A search with twice the effort, from another seed, found a lower form, by over 0.02 J/m², in 0 of 40 bare films that keep their phase. The largest gain was 0.00 J/m², or 0% of their mean surface energy.", "The records give the forms so found, but a film with no such start may have missed as much.", "In PBEsol, Quantum ESPRESSO's energies for each area differ from VASP's by 1.1% on average, in 82 of our bare films.", "On average over the 319 of our bare ZrO2 films that had both, one-shot HSE06 differs from self-consistent HSE06 by 0.2% in the energy for each area, +0.05 eV (+0.6%) in the ionisation energy and +0.12 eV (+2.4%) in the gap."], "thickness_at_the_crystal's_density_nm": 0.85, "r²SCAN+rVV10_phase": "Of the 56 bonds that its middle has as cut, it has broken 0, and it has made 0 new. As vectors they lie 0.25 Å from the crystal's. The coordination there is 6.6. So it keeps its phase.", "energies": {"about": "The film's energy over that of its crystal, for the area of its two faces, so it's their mean.", "surface_energy_J_per_m2": {"r²SCAN+rVV10": 1.438, "r²SCAN": 1.238, "PBEsol": 1.162, "LDA": 1.35, "one-shot HSE06": 1.122, "HSE06": 1.122, "spread_as_percent_of_the_main_value": 22}, "the_compound's_usual_phase": "monoclinic (P2₁/c)", "the_film's_energy_over_that_phase's_crystal_meV_per_cation": {"r²SCAN+rVV10": 739.0, "r²SCAN": 636.6, "PBEsol": 597.4, "LDA": 694.0, "one-shot HSE06": 576.5, "HSE06": 576.6}}, "r²SCAN+rVV10_stress": {"principal_strains_percent": [-0.67, -3.93], "energy_gained_by_freeing_the_lattice_meV_per_cation": 52.3}, "levels_eV": {"the_top's_vacuum_over_the_bottom's": {"r²SCAN+rVV10": 0.0, "r²SCAN": 0.0, "PBEsol": 0.0, "LDA": 0.0, "HSE06": 0.0}, "about_the_edges": "Against the vacuum beside each face. The film's own edges are its last filled and first empty levels, wherever in the film they lie. The crystal's edges are those of the bulk, placed by the mean potential at the middle layers' cations, so they leave out surface states and confinement.", "the_film's_own_edges": {"r²SCAN+rVV10": {"top": {"ionisation_energy": 7.21, "electron_affinity": 2.85}, "bottom": {"ionisation_energy": 7.21, "electron_affinity": 2.85}, "gap": 4.36}, "one-shot HSE06": {"top": {"ionisation_energy": 7.96, "electron_affinity": 2.38}, "bottom": {"ionisation_energy": 7.96, "electron_affinity": 2.38}, "gap": 5.58}, "HSE06": {"top": {"ionisation_energy": 7.92, "electron_affinity": 2.44}, "bottom": {"ionisation_energy": 7.92, "electron_affinity": 2.44}, "gap": 5.48}}, "the_crystal's_edges": {"r²SCAN+rVV10": {"top": {"ionisation_energy": 7.24, "electron_affinity": 3.09}, "bottom": {"ionisation_energy": 7.24, "electron_affinity": 3.09}, "gap": 4.15}, "one-shot HSE06": {"top": {"ionisation_energy": 7.97, "electron_affinity": 2.66}, "bottom": {"ionisation_energy": 7.97, "electron_affinity": 2.66}, "gap": 5.31}, "HSE06": {"top": {"ionisation_energy": 7.93, "electron_affinity": 2.71}, "bottom": {"ionisation_energy": 7.93, "electron_affinity": 2.71}, "gap": 5.22}}}, "r²SCAN+rVV10_structure": {"about": "Coordinations are Hoppe's effective ones, with their weighted bond lengths. An anion's charge is Bader's, with its hydrogens'. A face's anions are those down to 1.2 Å under its outer layer of cations.", "space_group_within_0.05_A": "P-1", "its_cut_leaves_two_like_faces": true, "the_crystal": {"coordination": 6.7, "bond_A": 2.143, "bader_charge_e": 2.67, "anions": ["4 O on 3 cations at 2.10 Å, -1.31 e", "4 O on 4 cations at 2.21 Å, -1.36 e"]}, "layers_of_cations_from_the_top": {"coordination": [5.6, 6.6, 5.6], "bond_A": [2.101, 2.12, 2.101], "bader_charge_e": [2.63, 2.67, 2.63]}, "spacings_between_them_A": [2.887, 2.887], "their_changes_from_the_crystal's_percent": [1.7, 1.7], "each_face's_anions_and_any_foreign_ones_inside": {"top": ["2 O on 2 cations at 1.99 Å, -1.26 e", "4 O on 3 cations at 2.14 Å, -1.34 e", "2 O on 4 cations at 2.21 Å, -1.35 e"], "bottom": ["2 O on 2 cations at 1.99 Å, -1.26 e", "4 O on 3 cations at 2.14 Å, -1.34 e", "2 O on 4 cations at 2.21 Å, -1.35 e"]}, "cell_A": [[7.089, 0.097, 0.0], [-2.958, 6.611, 0.0], [0.0, 0.0, 22.0]], "fractional_positions": {"O": "0.0698 0.5573 0.6809; 0.6923 0.6512 0.6707; 0.2448 0.2505 0.6674; 0.6807 0.1578 0.6591; 0.8974 0.9786 0.6076; 0.3070 0.8745 0.6072; 0.8447 0.4792 0.5839; 0.4428 0.5610 0.5829; 0.4573 0.2312 0.5496; 0.0629 0.3081 0.5415; 0.6071 0.9177 0.5322; 0.0269 0.8093 0.5246; 0.2476 0.6433 0.4754; 0.6676 0.5352 0.4678; 0.2118 0.1445 0.4585; 0.8175 0.2215 0.4504; 0.8322 0.8918 0.4170; 0.4299 0.9733 0.4161; 0.9677 0.5782 0.3929; 0.3773 0.4740 0.3924; 0.5940 0.2947 0.3409; 0.0301 0.2022 0.3326; 0.5825 0.8014 0.3293; 0.2049 0.8953 0.3191", "Zr": "0.9966 0.2993 0.6368; 0.5264 0.3558 0.6358; 0.9981 0.7426 0.6276; 0.5803 0.8444 0.6247; 0.3435 0.9572 0.5097; 0.9008 0.0189 0.5023; 0.3738 0.4337 0.4977; 0.9310 0.4954 0.4903; 0.6943 0.6082 0.3753; 0.2764 0.7098 0.3725; 0.7484 0.0968 0.3642; 0.2781 0.1531 0.3632"}}, "run_times": ["a crystal's r²SCAN+rVV10 relaxation in VASP, with steps from PET-MAD, 10 runs (12 to 24 atoms): 274 to 1,537 s each on 16 vCPUs (AMD EPYC, Intel Xeon).", "a search of the faces with the learned potential PET-MAD, 2 runs (36 atoms): 148 to 292 s each on 16 vCPUs (Intel Xeon).", "a film's r²SCAN+rVV10 relaxation in VASP, with steps from PET-MAD, 2 runs (36 atoms): 484 to 1,391 s each on 16 vCPUs (AMD EPYC, Intel Xeon).", "relaxations with the learned potential PET-MAD (36 atoms): 38 s on 8 vCPUs (Intel Xeon).", "a film's single points in VASP, in r²SCAN+rVV10, r²SCAN, PBEsol and the LDA, with Bader's charges by critic2 (36 atoms): 434 s on 16 vCPUs (AMD EPYC).", "a film's one-shot HSE06 single point in VASP, after one in r²SCAN+rVV10 (36 atoms): 832 s on 16 vCPUs (Intel Xeon).", "a film's HSE06 single point in VASP, after one in r²SCAN+rVV10 (36 atoms): 2,873 s on 32 vCPUs (Intel Xeon).", "a crystal's single points in VASP, in r²SCAN+rVV10, r²SCAN, PBEsol and the LDA, with Bader's charges by critic2 (12 atoms): 274 s on 8 vCPUs (AMD EPYC).", "a crystal's one-shot HSE06 single point in VASP, after one in r²SCAN+rVV10, 2 runs (12 atoms): 165 to 197 s each on 8 vCPUs (AMD EPYC, Intel Xeon).", "a crystal's HSE06 single point in VASP, after one in r²SCAN+rVV10, 2 runs (12 atoms): 995 to 1,148 s each on 32 vCPUs (AMD EPYC, Intel Xeon).", "a crystal's single points in VASP, in r²SCAN+rVV10, r²SCAN, PBEsol and the LDA, with Bader's charges by critic2 (12 atoms): 179 s on 16 vCPUs (AMD EPYC).", "a crystal's r²SCAN+rVV10 relaxation in VASP, with steps from PET-MAD, 2 runs (12 atoms): 330 to 446 s each on 8 vCPUs (Intel Xeon)."]}